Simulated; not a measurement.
{"formula": "Rb3TbSc2Se6", "space_group": "C2/m", "property": "relaxed structure and formation energy", "method": {"name": "r²SCAN+rVV10", "program": "our DFT code"}, "notes": ["A learned potential took the relaxation's first steps, and DFT finished it. No distortion of lower symmetry was looked for, except any that an order of spins or orbitals brings, so the crystal may be unstable against one.", "The hull is built from a list of measured and predicted phases of these elements, in the same method. Most of those were relaxed by a learned potential and then loosely by DFT, which in a few left the potential's cell as it was.", "A label such as Rb1 counts that element's sites, in the structure's order.", "The formation energy is relative to bcc Rb, hcp Tb (taken without spin, though weak 5d moments would lower that metal by about 20 meV per atom in r²SCAN with 4f frozen), hcp Sc (ferromagnetic in r²SCAN+rVV10, unlike the real metal; the moments lower that metal by about 40 meV per Sc atom) and trigonal Se.", "Our list of phases has no other structure of this formula, so none was compared.", "Tb is calculated as trivalent, with its 4f electrons held in the core, so their moment and levels are left out. Its PAW file is pslibrary's, regenerated with an added f projector that was set by agreement with VASP.", "Holding 4f in the core leaves false steps in formation energy from one lanthanide to the next. The energy above the hull mostly cancels these steps. A frozen 4f shell overstates the lanthanides' contraction. In our r²SCAN tests against measured cells, insulators' volumes were typically 2% too large with Pr or Nd and 1 to 2% too small with Dy to Tm, against 0.5% too large with Y, La or Lu.", "The gap in r²SCAN+rVV10 is typically 20 to 30% too narrow, by our tests."], "values": {"formation_energy_eV_per_atom": -1.919, "energy_above_hull_meV_per_atom": 7, "band_gap_eV": 1.86, "gap_is_direct": false, "least_direct_gap_eV": 2.43, "density_g_per_cm3": 4.81, "volume_Å3_per_atom": 28.18, "magnetic_order_without_4f_moments": "none", "dimensions_of_bonding": 3, "is_polar": false, "nearest_neighbours_Å": {"Sc–Se": 2.75, "Tb–Se": 2.86, "Rb–Se": 3.32}, "neighbours": {"Rb1": "6 Se (2 at 3.32 and 4 at 3.41 Å)", "Rb2": "6 Se (2 at 3.34, 2 at 3.39 and 2 at 3.41 Å)", "Tb": "6 Se (2 at 2.86 and 4 at 2.87 Å) [TbSe₆ octahedron, angles 85 to 95°]", "Sc": "6 Se at 2.75 Å [ScSe₆ octahedron, angles 84 to 93°]", "Se1": "2 Sc at 2.75 Å, 1 Tb at 2.86 Å and 3 Rb (1 at 3.32 and 2 at 3.39 Å)", "Se2": "2 Sc at 2.75 Å, 1 Tb at 2.87 Å and 3 Rb (1 at 3.34 and 2 at 3.41 Å)"}, "shortest_distances_of_other_pairs_Å": {"Rb–Rb": 3.98}, "lowest_mixture_of_other_formulas": [{"formula": "RbScSe2", "space_group": "R-3m", "share_of_atoms": 0.667, "formation_energy_eV_per_atom": -1.867, "structure_is_by_analogy": true}, {"formula": "RbTbSe2", "space_group": "R-3m", "share_of_atoms": 0.333, "formation_energy_eV_per_atom": -2.043, "structure_is_from": "the Materials Project"}], "energy_above_that_mixture_meV_per_atom": 7}, "structure": {"cell": {"a": 7.047, "b": 12.203, "c": 8.209, "beta": 106.65}, "sites": [["Rb", "2a", 0, 0, 0], ["Rb", "4g", 0, 0.3368, 0], ["Tb", "2d", 0, 0.5, 0.5], ["Sc", "4h", 0, 0.167, 0.5], ["Se", "4i", 0.2174, 0, 0.6902], ["Se", "8j", 0.2369, 0.327, 0.6917]], "relaxed_in": "r²SCAN+rVV10", "before_relaxation": {"source": "a calculated one from the Alexandria database", "space_group": "C2/m", "cell": {"a": 7.132, "b": 12.352, "c": 8.298, "beta": 106.68}, "sites": [["Rb", "2a", 0, 0, 0], ["Rb", "4g", 0, 0.3362, 0], ["Tb", "2d", 0, 0.5, 0.5], ["Sc", "4h", 0, 0.1669, 0.5], ["Se", "4i", 0.2168, 0, 0.6888], ["Se", "8j", 0.2364, 0.3269, 0.6898]]}}, "notes_on_the_results": {"notes": ["Through its 6 Se, Tb shares edges with 6 Sc. Through its 6 Se, Sc shares edges with 3 Tb and 3 Sc. That count leaves out Rb.", "No moments survive from a start with parallel spins.", "The band gap is indirect, from Γ to the zone-boundary point k = (0, 1, 0). The least direct gap lies at a point near k = (0, 0.89, 0). Here k is in the reciprocal axes of the conventional cell."], "on_the_method": {"known_error": "On compounds with a large volume per atom in our tests, it missed measured formation enthalpies by 0.06 eV per atom and volumes by 1.7% on average. Its competing phases and elements may have used any of our builds. Put on one zero, their energies agreed within 0.13 meV per atom in nine of ten, but about one magnetic run in fifty ended in another state."}}, "run_times": {"relaxation_and_ground_state": ["The learned potential PET-OMat, first guess at the structure, which DFT may not use (12 atoms): 12 s on 4 vCPUs (AMD EPYC).", "Our DFT code, r²SCAN+rVV10 single point (12 atoms, 30 k-points, spin-polarised): 41 s on 4 vCPUs (Intel Xeon).", "Our DFT code, r²SCAN+rVV10 single point (12 atoms, 108 k-points): 5 s on 16 vCPUs (AMD EPYC).", "Our DFT code, r²SCAN+rVV10 relaxation (12 atoms, 30 k-points, 5 steps): 15 s on 16 vCPUs (Intel Xeon).", "Our DFT code, r²SCAN+rVV10 single point with band energies, 3 runs (12 atoms, 30 k-points): from 8 s (bands at 68 k-points) to 13 s (bands at 52 k-points) on 16 vCPUs, summing to 33 s.", "Together these used 18 vCPU-minutes."]}}